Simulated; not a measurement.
{"formula": "Zr2Ni12P7", "space_group": "P-6", "property": "vacancy", "of": {"defect": "Zr vacancy", "site": ["Zr", "1d", "1/3", "2/3", 0.5], "charge": 0}, "method": {"name": "r²SCAN supercell, relaxed in a fixed cell", "program": "dft", "known_error": "In 25 pure metals the vacancy's energy was 0.3 eV from the measured one on average and up to 1.1 eV off; no alloy or metallic compound was checked, and of magnetic compounds only two oxides, whose O vacancies were 0.3 and 0.9 eV too high."}, "notes": ["It is in a supercell of 63 atoms that repeats every 9.6 Å.", "In the compound the chemical potential of Zr is at most its element's, and wherever it is lower, the vacancy costs less by as much.", "An element's sites are numbered in the order in which the structure lists them."], "values": {"formation_energy_with_its_atom_put_in_its_element_eV": 3.05, "the_same_with_no_atom_moved_eV": 3.18, "element_as": "ω-Zr (space group P6/mmm, lower in r²SCAN than its usual form)", "change_of_net_moment_muB": 0.0}, "structure": {"cell": {"a": 8.934, "c": 3.571}, "sites": [["Zr", "1a", 0, 0, 0], ["Zr", "1d", "1/3", "2/3", 0.5], ["Ni", "3j", 0.1001, 0.395, 0], ["Ni", "3j", 0.3903, 0.214, 0], ["Ni", "3k", 0.0539, 0.7685, 0.5], ["Ni", "3k", 0.5392, 0.1144, 0.5], ["P", "1e", "2/3", "1/3", 0], ["P", "3j", 0.0791, 0.6276, 0], ["P", "3k", 0.2568, 0.0422, 0.5]], "relaxed_in": "r²SCAN", "starting_structure": "a measured one from the Crystallography Open Database"}, "ground_state": {"method": "r²SCAN", "program": "dft", "energy_above_hull_meV_per_atom": 1, "magnetic_order": "none"}, "notes_on_the_results": {"notes": ["Of the sites that DFT relaxed, the cheapest is Zr2.", "Relaxing moves the nearest atoms: 6 P by 0.05 Å inwards; 9 Ni by 0.01 Å outwards on average.", "A learned potential (PET-OMat) gave DFT its first guesses, and found no other low minimum by pushing the atoms around this vacancy. Also relaxed: Zr1, 0.34 eV higher (its largest move is Zr's 0.04 Å). That comparison is only on the relaxation's coarser k-points."]}, "run_times": {"this_property": ["The learned potential PET-OMat, relaxations of a supercell with a vacancy (62 atoms, 2 defect positions): 37 s on 16 vCPUs (AMD EPYC).", "r²SCAN relaxation in a fixed cell, 3 runs (3×3×3 k-mesh, 4 steps): from 25 s (62 atoms) to 88 s (63 atoms) on 16 vCPUs, summing to 3.3 min.", "r²SCAN single point, 8 runs: from 30 s (62 atoms, 3×3×3 k-mesh) to 4.0 min (62 atoms, 6×6×6 k-mesh) on 16 vCPUs (Intel Xeon), summing to 11 min.", "r²SCAN single point (21 atoms, 81 k-points): 26 s on 4 vCPUs (Intel Xeon).", "Together these used 4.1 vCPU-hours.", "Its runs, timed or not, include those on the perfect crystal, but not any shared ones behind its element's energy."]}}